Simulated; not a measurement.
{"formula": "La2PtCuGe2", "space_group": "P-6m2", "property": "optical response and colour of a metal", "method": {"name": "r²SCAN", "program": "dft", "known_error": "In our tests on 21 metals, its reflectance near 633 nm missed the measured one by 4 percentage points in the median, but by 19 to 28 in copper, TiN and AuAl₂, and in an earlier test by 38 in VN."}, "notes": ["The spectrum is that of independent particles, without local fields or spin–orbit coupling. The free electrons' damping isn't calculated, but taken as 0.1 eV. The transitions between bands are smeared by 0.1 eV, and their lifetimes, which would smooth peaks and dips, are left out.", "A reflectance is a flat surface's at normal incidence, and the colour is that of its mirror reflection in daylight. They and ε are means over polarisations. The film is free-standing and has that mean ε, and the sunlight is AM1.5G. The sphere is far smaller than the wavelength, and a value for a range is a mean over photon energy. The dip is the lowest clear local minimum from 390 to 750 nm, and its place is only rough.", "r²SCAN misplaces the f levels of La, so the transitions from or to them are unreliable.", "The lowest plasmon is taken as the first energy at which ε₁ rises through zero with an ε₂ under 2, or under 5 if that zero is sharp. The strongest peak of energy loss can lie far higher. Over 8 eV ε₁ often grazes zero, so the plasmon can be many eV wide, and another zero could have counted. Its energy hasn't been tested against measurement."], "structure": {"cell": {"a": 4.3, "c": 8.505}, "sites": [["La", "2g", 0, 0, 0.2476], ["Pt", "1c", "1/3", "2/3", 0], ["Cu", "1f", "2/3", "1/3", 0.5], ["Ge", "1d", "1/3", "2/3", 0.5], ["Ge", "1e", "2/3", "1/3", 0]], "relaxed_in": "r²SCAN", "starting_structure": "a calculated one from the Open Quantum Materials Database"}, "values": {"unscreened_plasma_energy_of_free_electrons_eV": 3.04, "least_unscreened_plasma_energy_over_polarisations_eV": 0.92, "polarisation_of_plasmon_and_onset": "across c", "lowest_plasmon_eV": 13.41, "interband_onset_eV": null, "reflectance_percent": {"450 nm": 37, "550 nm": 35, "633 nm": 54, "650 nm": 55}, "permittivity_at_633_nm": {"ε1": -4.2, "ε2": 10}, "dip_in_reflectance": {"wavelength_nm": 510, "reflectance_percent": 29}, "interband_ε2": {"0.5 eV": 37, "0.75 eV": 41, "1 eV": 43, "1.25 eV": 29, "1.5 eV": 18, "2 eV": 9.0, "3 eV": 10, "5 eV": 7.8}, "plasmonic_quality_−ε1/ε2_at_633_nm": 0.42, "colour_CIELAB": {"L*": 68, "a*": 17, "b*": 3, "C*": 17}, "sunlight_absorbed_by_an_opaque_piece_percent": 47, "daylight_through_a_10_nm_film_percent": 49, "width_of_hyperbolic_range_eV": 0.0, "absorption_of_a_small_sphere_in_water_um2_per_um3": {"400 to 700 nm": 20, "700 to 1350 nm": 6.0}, "mean_interband_ε2_from_800_to_2500_nm": 35}, "ground_state": {"method": "r²SCAN", "program": "dft", "energy_above_hull_meV_per_atom": 18, "magnetic_order": "none"}, "notes_on_the_results": {"notes": ["The free electrons' plasma energy is 3.04 eV (3.7 across c and 0.9 along c). The plasmon is given for light polarised across c, where the crystal conducts best. That polarisation's ε₁ first rises through zero at 2.27 eV, but with an ε₂ of 6.5 that is too damped to count as a plasmon. The lowest zero that is sharp, or has little loss, is the plasmon at 13.41 eV.", "Up to 8 eV, the mean ε₂ of the transitions between bands has local peaks of 45 at 0.6 eV and 12 at 3.8 eV. For light polarised across c, the ε₂ of the transitions between bands is already over 1 at 0.3 eV, the lowest energy that is looked at, so no onset is given. A clear window, in which it stays under 1 just above the plasmon, is looked for only where the plasmon lies under 5 eV.", "At 633 nm, by axis, ε is −6.1 + 9.3i across c and −0.37 + 11i along c. Depending on the polarisation, it reflects 58% across c and 45% along c, a contrast of 13 points.", "Between 0.5 and 5 eV, a small sphere of it in water absorbs with its most prominent peak at 2.18 eV, where its cross-section for each volume is 28 μm² per μm³ and ε is −1.6 + 6.9i for the polarisation that absorbs most. By 5 eV that cross-section has risen further, to 61. The sphere's plasmon needs ε₁ near −3.5 and a small ε₂.", "From 0.3 eV, the lowest energy that is looked at, to 1.60 eV, ε₁ is negative for one polarisation and positive for another, and that is the widest of several such stretches. But to count as hyperbolic it has to be larger in size than ε₂ in both, and no such range is 0.05 eV wide. Within that stretch it comes nearest at 0.30 eV, where ε is −78 + 98i across c and 34 + 14i along c."]}, "run_times": {"this_property": ["r²SCAN single point with independent-particle optics (6 atoms, 500 k-points, 112 bands, k·p interpolation between the k-points): 63 s on 4 vCPUs (AMD EPYC)."]}}